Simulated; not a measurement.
{"formula": "PuGeI6", "space_group": "C2/m", "property": "magnetic ground state among collinear orders", "method": {"name": "r²SCAN+rVV10", "program": "dft", "known_error": "On compounds of Ce, Yb and the actinides in our tests, it told rightly whether a magnet has a net moment or is an antiferromagnet in 29 of 41, and gave moments to 30 of 43 that have no magnetic order."}, "notes": ["The moments are spins alone, and a site's is that within a sphere whose radius is about 0.4 of its atom's shortest bond.", "A label such as I1 counts that element's sites, in the structure's order.", "The values with spin–orbit coupling rest on a further run, with no atom moved and the spins started along c. All the others leave it out. A small change in an actinide's spin doesn't show that the coupling matters little.", "A partly filled 5f shell has several states in r²SCAN, and a calculation can end in one that is up to 0.1 eV per atom above the lowest, with another gap and another ranking of the magnetic orders.", "The moments on plutonium are the spins alone, without the orbital moment, which opposes the spin and is usually as large or larger. The real moments on plutonium, and their order, may be quite different, or they may vanish. With five 5f electrons plutonium's real moment is about 1 μB at most, and with six it is zero, so a larger spin here doesn't mean a larger real moment.", "r²SCAN puts the filled 5f levels of plutonium too high and the empty ones too low, so the real gap may be much wider than r²SCAN's, as it was by 1.5 to 2 eV in our tests of three dioxides."], "caution": "Some of these results are doubtful; see the notes after them.", "values": {"magnetic_order": "antiferromagnetic", "kind_of_order_is_decided_in_this_method": false, "net_moment_μB_per_formula_unit": 0.0, "site_moments_μB": {"Pu": [4.4, -4.4], "I1": [0.06, -0.06], "I2": [0.06, -0.06]}, "with_spin_orbit": {"sizes_of_spin_moments_μB": {"Pu": 4.16}}, "without_it_on_the_same_k_points": {"sizes_of_spin_moments_μB": {"Pu": 4.4}}, "list_of_orders": [{"order": "the ground state's order (spins opposed in 3/4 of the Pu–Pu pairs at 7.32 Å)", "energy_meV_per_magnetic_atom": -0.4}, {"order": "parallel spins", "energy_meV_per_magnetic_atom": 0}, {"order": "spins opposed in half of the Pu–Pu pairs at 7.32 Å", "energy_meV_per_magnetic_atom": 0.1}, {"order": "spins opposed in 1/4 of the Pu–Pu pairs at 7.32 Å", "energy_meV_per_magnetic_atom": 1.7}]}, "structure": {"cell": {"a": 7.323, "b": 12.657, "c": 7.317, "beta": 108.71}, "sites": [["Pu", "2a", 0, 0, 0], ["Ge", "2d", 0, 0.5, 0.5], ["I", "4i", 0.2507, 0, 0.751], ["I", "8j", 0.2479, 0.3343, 0.7477]], "relaxed_in": "r²SCAN+rVV10", "starting_structure": "a calculated one from the Alexandria database"}, "ground_state": {"method": "r²SCAN+rVV10", "program": "dft", "energy_above_hull_meV_per_atom": 92}, "notes_on_the_results": {"notes": ["By their coarse meshes of k-points, the list's energies can be several meV off.", "The magnetic order is undecided, since the lowest states are too close to rank with confidence. One of them has a net moment of 4.0 μB per formula unit, and the values are for another. Spins are opposed in 3/4 of the Pu–Pu pairs at 7.32 Å and in all at 8.53 Å. With its spins parallel, the net moment is 4.00 μB per formula unit, which counts the spin outside the spheres too.", "This is the lowest state found from ten collinear starts. The list's distances and energies, per Pu, are from rougher runs with fewer k-points, on the structure relaxed from parallel spins. With the two compared states relaxed and with the full k-points, this state lies 0.8 meV per Pu below parallel spins. The gap depends on the order: in r²SCAN+rVV10 and on the same k-points, another state, with a net moment of 4.0 μB per formula unit, has a gap that is 0.05 eV narrower.", "The ground state's band edges weren't searched for again with spin–orbit coupling, so its gap with that may be too wide."]}}